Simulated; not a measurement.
{"formula": "LiYbW2O8", "space_group": "P2/c", "property": "orbital make-up of the electronic states", "method": {"name": "r²SCAN, with Löwdin's projections of the states", "program": "our DFT code", "known_error": "In our tests on 61 crystals, our DFT code and VASP agreed within 0.05 eV on a centre and 1 point on a share nine times in ten, but another choice of orbitals often changes a share by 10 to 60% of itself, and typically moves a centre by 0.1 eV, or by 0.3 for an early metal's d and 0.7 for a metal's p."}, "notes": ["Our DFT code projects the states on free atoms' orbitals, made orthogonal by Löwdin's method, and our own script averages over energy, so counts and shares are approximate.", "A shell's centre is the mean energy of the middle 80% of its filled states, over all its element's atoms, and its marks are the means around their 10% and 90% points. Its count includes its share of the bonds, so a formally empty shell has one too.", "What a shell has below the lowest energy that is counted, as in the 2s bands of N, O and F, is left out, so its count can be short.", "Energies are from the valence-band top, and states are counted down to −12 eV. A shell may have gaps between its marks, so its centre is a mean and needn't be a level. Weight in a distant band can pull a mark far out, and the centre too.", "The shares of the highest filled and the lowest empty state are means over any states that are degenerate with them. Those within 0.3 eV can differ, since a flatter band nearby can outweigh that state.", "The rest of the states lies in shells that aren't named, such as most elements' outer s, or in no orbital, as between the atoms. Most metals' empty p shells aren't projected on, so their neighbours' counts and shares take in part of that weight.", "The d shell of Yb is wide enough to take in part of the neighbours' states, so its weight in the filled states can be too high.", "These states are calculated without spin–orbit coupling, which would split W 5d and Yb 4f.", "The remaining notes are on the crystal's structure and ground state.", "r²SCAN binds trivalent Yb too weakly, by about 0.6 eV for each Yb atom beyond its usual error, and divalent YbCl₂ by 0.4, in our tests against measurement. It also puts Yb's filled 4f levels too high, which narrows the gap of a compound of divalent Yb or closes it.", "Beside the open 4f shell of trivalent Ce, Eu or Yb, the gap in r²SCAN usually opens at the 4f levels, and was 4 to 8 times too narrow in our tests on five oxides.", "With spin–orbit coupling a gap in r²SCAN is usually too narrow, so it needn't be nearer the real one than the gap without.", "r²SCAN can choose the wrong magnetic order, or give one to a crystal that really has none."], "caution": "The crystal's structure or ground state is in some doubt; see the notes after the results.", "values": {"filled_shells": {"Yb 5d": {"electrons_per_atom": 1.1, "centre_eV": -3.33, "lower_mark_eV": -5.2, "upper_mark_eV": -1.2}, "Yb 4f": {"electrons_per_atom": 13.0, "centre_eV": -1.26, "lower_mark_eV": -2.4, "upper_mark_eV": -0.2}, "W 5d": {"electrons_per_atom": 3.0, "centre_eV": -4.17, "lower_mark_eV": -5.3, "upper_mark_eV": -2.2}, "O 2p": {"electrons_per_atom": 4.8, "centre_eV": -2.43, "lower_mark_eV": -4.9, "upper_mark_eV": -0.6}}, "shares_within_0.3_eV_of_the_valence_band_top_percent": {"Yb 4f": 72, "O 2p": 26, "W 5d": 1, "the rest": 1}, "shares_within_0.3_eV_of_the_conduction_band_bottom_percent": {"Yb 4f": 92, "O 2p": 6, "W 5d": 1, "the rest": 1}, "shares_of_the_highest_filled_state_percent": {"Yb 4f": 59, "O 2p": 40, "the rest": 1}, "shares_of_the_lowest_empty_state_percent": {"Yb 4f": 94, "O 2p": 4, "W 5d": 1, "the rest": 1}}, "structure": {"cell": {"a": 4.964, "b": 5.864, "c": 10.837, "beta": 114.72}, "sites": [["Li", "2e", 0, 0.2309, 0.25], ["Yb", "2f", 0.5, 0.8161, 0.25], ["W", "4g", 0.2654, 0.32, 0.0159], ["O", "4g", 0.1552, 0.3935, 0.5976], ["O", "4g", 0.2266, 0.1261, 0.1336], ["O", "4g", 0.2822, 0.1356, 0.8877], ["O", "4g", 0.3466, 0.4071, 0.3881]], "relaxed_in": "r²SCAN", "starting_structure": "a calculated one from the Materials Project"}, "ground_state": {"method": "r²SCAN", "program": "our DFT code", "energy_above_hull_meV_per_atom": 0, "magnetic_order": "antiferromagnetic", "kind_of_order_is_decided_in_this_method": false}, "notes_on_the_results": {"notes": ["The remaining notes are on the crystal's structure and ground state.", "The magnetic order is undecided, since the states that were compared may fill their orbitals differently.", "In its magnetic order, a distortion strains the crystal by up to 0.6% and shifts atoms by up to 0.03 Å, which is averaged out in the structure that is given.", "The ground state's band edges weren't searched for again with spin–orbit coupling, so its gap with that may be too wide."]}, "run_times": {"this_property": ["Our DFT code, r²SCAN single point with density of states (48 atoms, 54 k-points, 396-point k-mesh for the density of states, spin-polarised): 8.4 min on 16 vCPUs (AMD EPYC)."]}}